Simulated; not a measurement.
{"formula": "Na2BSO4F3", "space_group": "P-1", "property": "refractive index and optical absorption", "method": {"name": "r²SCAN by independent particles, moved to HSE06's gap, without excitons, local fields, phonons or spin–orbit coupling", "program": "dft", "known_error": "In our tests on 54 crystals with direct gaps over 1.2 eV, it missed the refractive index measured below the gap by 3% on average, while Abbe numbers were about a quarter too high, and absorption near the edge was often only half the measured."}, "notes": ["The onsets share the error of HSE06's gap. In our tests on 19 crystals other than halides to which it gave over 6 eV, HSE06 missed the measured gap, mostly an edge of absorption, by 0.65 eV on average, and was usually too narrow.", "The remaining notes are on the crystal's structure and ground state.", "The gap in r²SCAN is typically 20 to 30% too narrow, by our tests."], "values": {"refractive_index_at_long_wavelengths": 1.46, "electronic_permittivity": 2.12, "refractive_index_at_589_nm": 1.46, "refractive_index_at_589_nm_by_polarisation": {"at 53° from a": 1.46, "at 29° from b": 1.46, "at 24° from c": 1.47}, "birefringence_at_long_wavelengths": 0.011, "birefringence_at_589_nm": 0.011, "abbe_number": 100, "onset_of_direct_absorption_at_1_per_μm_eV": 9.22, "onset_above_band_gap_eV": 1.2, "onset_of_direct_absorption_at_10_per_μm_eV": 10.14, "direct_absorption_at_589_nm_per_μm": 0, "efficiency_of_an_ideal_solar_cell_0.5_μm_thick_by_direct_absorption_percent": 0.0}, "structure": {"cell": {"a": 6.567, "b": 6.574, "c": 6.594, "alpha": 83.92, "beta": 66.82, "gamma": 83.27}, "sites": [["Na", "2i", 0.2386, 0.4155, 0.2644], ["Na", "2i", 0.2263, 0.8488, 0.8895], ["B", "2i", 0.3395, 0.8848, 0.3562], ["S", "2i", 0.269, 0.354, 0.775], ["O", "2i", 0.1487, 0.2022, 0.9467], ["O", "2i", 0.1437, 0.4504, 0.6462], ["O", "2i", 0.3501, 0.5031, 0.8702], ["O", "2i", 0.4745, 0.2391, 0.6042], ["F", "2i", 0.1778, 0.9196, 0.5633], ["F", "2i", 0.2593, 0.7812, 0.2316], ["F", "2i", 0.4103, 0.0737, 0.2405]], "relaxed_in": "r²SCAN", "starting_structure": "a calculated one from the Materials Project"}, "ground_state": {"method": "r²SCAN", "program": "dft", "energy_above_hull_meV_per_atom": 0, "magnetic_order": "none"}, "notes_on_the_results": {"notes": ["Every transition is moved up by 1.18 eV, which makes the least direct gap 8.07 eV, as in HSE06. The band gap in HSE06 is 8.03 eV, and without phonons nothing is absorbed between the two.", "The transition across r²SCAN's least direct gap, at Γ, is forbidden or nearly so: its Kane energy 2|p|²/m is under 0.01 eV. The first transition at that point whose mean Kane energy is 1 eV or more lies 1.66 eV higher.", "Direct absorption that is under 1 per μm, but can still matter in a thick piece, begins at the least direct gap of 8.07 eV.", "Some polarisation reaches 1 per μm at 8.98 eV, and at 9.72 eV all of them do, a spread of 0.74 eV. The first polarisation lies at 24° from a and the last at 51° from c, 89° apart.", "Up to 15 eV, the mean ε₂, smoothed, has peaks of 2.7 at 11.6 eV and 1.9 at 13.1 eV."]}, "run_times": {"this_property": ["HSE06 single point with band energies (22 atoms, 3×3×3 k-mesh, bands at 7 k-points): 20 s on 16 vCPUs (AMD EPYC).", "r²SCAN single point with independent-particle optics, 2 runs (22 atoms, 80 k-points): 16 s (1 k-point for the optics, 46 empty bands) and 3.0 min (67 empty bands) on 16 vCPUs (AMD EPYC).", "Together these used 58 vCPU-minutes."]}}